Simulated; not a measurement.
{"formula": "Ti7P4", "space_group": "C2/m", "property": "Bader charges", "method": {"name": "r²SCAN, with Bader's analysis of the density", "program": "our DFT code", "known_error": "In our tests on over 100 crystals, our DFT code's and VASP's mean charges of an element differed by 0.01 e in the median, and by about 0.3 e at most, in perchlorates, where our DFT code's match a calculation with all the electrons."}, "notes": ["Sites are numbered by element in the order of the structure's list, and are given only where an element's atoms differ by 0.05 e or more.", "A Bader charge is not an oxidation state: in a salt it's usually smaller, and in an alloy it also counts how the atoms share the space.", "Our own script averages the atoms' charges, and gives any maximum of the density on a bond between two like atoms of a non-metal or metalloid to those atoms.", "Electrons between the atoms, as in an electride, count as an atom's unless the density has a maximum there."], "caution": "The crystal's structure or ground state is in some doubt; see the notes after the results.", "values": {"mean_charges_e": {"Ti": 1.12, "P": -1.97}, "charges_of_unlike_sites_e": {"Ti1": 0.95, "Ti2": 0.94, "Ti3": 1.19, "Ti4": 1.21, "Ti5": 0.99, "Ti6": 1.21, "Ti7": 1.24, "Ti8": 1.09, "P1": -1.85, "P2": -2.08, "P3": -1.91, "P4": -2.03}, "mean_basin_volumes_Å3": {"Ti": 11.2, "P": 21.1}}, "structure": {"cell": {"a": 14.6, "b": 3.398, "c": 13.604, "beta": 104.76}, "sites": [["Ti", "2a", 0, 0, 0], ["Ti", "2d", 0, 0.5, 0.5], ["Ti", "4i", 0.0036, 0, 0.6631], ["Ti", "4i", 0.179, 0, 0.5416], ["Ti", "4i", 0.1964, 0, 0.3075], ["Ti", "4i", 0.2054, 0, 0.7941], ["Ti", "4i", 0.3396, 0, 0.0317], ["Ti", "4i", 0.4293, 0, 0.8301], ["P", "4i", 0.0616, 0, 0.8498], ["P", "4i", 0.1782, 0, 0.1097], ["P", "4i", 0.3697, 0, 0.3426], ["P", "4i", 0.3728, 0, 0.6042]], "relaxed_in": "r²SCAN", "starting_structure": "a calculated one from the Materials Project"}, "ground_state": {"method": "r²SCAN", "program": "our DFT code", "energy_above_hull_meV_per_atom": 0, "magnetic_order": "ferromagnetic", "kind_of_order_is_decided_in_this_method": false}, "notes_on_the_results": {"notes": ["The remaining notes are on the crystal's structure and ground state.", "The magnetic order is undecided, since the lowest states are too close to rank with confidence. DFT often gives a metal weak moments that the real one lacks, so this one's may not be real."]}, "run_times": {"this_property": ["Our DFT code, r²SCAN single point with Bader charges (22 atoms, 324 k-points, spin-polarised): 83 s on 16 vCPUs (AMD EPYC)."]}}